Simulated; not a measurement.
{"formula": "K2Zn3F8", "space_group": "C2/m", "property": "effective masses", "method": {"name": "r²SCAN without spin–orbit coupling or phonons, as the bare bands' conductivity masses, averaged over each edge's carriers at 300 K", "program": "The DFT code and BoltzTraP2 26.3.1", "known_error": "We have no test on bands as narrow as its holes', whose masses depend strongly on the functional, and whose real carriers often hop as small polarons, while in our tests the electrons' masses of 12 semiconductors were 8% off HSE06's."}, "notes": ["A carrier's mass is the harmonic mean over directions.", "The distance to the next band is the least at one k-point, among the states within 0.1 eV of the edge.", "Values are capped at 50 mₑ. A heavier mass is only rough, and the interpolation's noise can make it far too light.", "Coordinates of k are in the reciprocal axes of the conventional cell.", "The remaining notes are on the crystal's structure and ground state.", "The gap of a halide in r²SCAN is typically 25 to 35% too narrow, by our tests."], "structure": {"cell": {"a": 12.369, "b": 6.318, "c": 5.343, "beta": 109.2}, "sites": [["K", "4i", 0.2749, 0, 0.8311], ["Zn", "2a", 0, 0, 0], ["Zn", "4h", 0, 0.2599, 0.5], ["F", "4i", 0.0911, 0, 0.403], ["F", "4i", 0.3981, 0, 0.5291], ["F", "8j", 0.0919, 0.218, 0.8822]], "relaxed_in": "r²SCAN", "starting_structure": "a calculated one from the Alexandria database"}, "values": {"electron_mass_mₑ": 0.57, "electron_masses_by_direction_mₑ": {"along b": 0.53, "along c": 0.55, "normal to the bc plane": 0.65}, "electron_density_of_states_mass_mₑ": 0.57, "effective_density_of_conduction_states_at_300_K_per_cm3": 1.1e+19, "conduction_bottom_at": "Γ", "distance_to_the_next_conduction_band_eV": 3.76, "hole_mass_mₑ": 7.1, "hole_masses_by_direction_mₑ": {"along c": 3.6, "along b": 7.0, "normal to the bc plane": "over 50"}, "hole_density_of_states_mass_mₑ": 8.8, "effective_density_of_valence_states_at_300_K_per_cm3": 6.6e+20, "valence_top_at": "zone-boundary point k = (0, 0, 0.5)", "distance_to_the_next_valence_band_eV": 0.24}, "ground_state": {"method": "r²SCAN", "program": "dft", "energy_above_hull_meV_per_atom": 47, "magnetic_order": "none"}, "notes_on_the_results": {"notes": ["Holes, whose edge lies at the zone-boundary point k = (0, 0, 0.5): 3.56 mₑ along c, 7.03 along b and 640 normal to the bc plane, with a harmonic mean of 7.07. Their density-of-states mass, with all bands and valleys, is 8.83 mₑ. At the edge's own wavevector, the next band lies 0.39 eV lower. Among the states within 0.1 eV of the edge, that vertical distance falls to about 0.24 eV."]}, "run_times": {"this_property": ["r²SCAN single point with band energies, 5 runs (13 atoms, 48 k-points): from 4 s (bands at 80 k-points) to 20 s (bands at 243 k-points) on 16 vCPUs, summing to 53 s.", "BoltzTraP2, band interpolation and Boltzmann transport (13 atoms, 5 bands, 437 irreducible k-points): 6 s on 4 vCPUs (AMD EPYC).", "Together these used 15 vCPU-minutes."]}}